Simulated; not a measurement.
{"formula": "Mg3Cd", "space_group": "P6_3/mmc", "property": "the elastic constants, and the bulk, shear and Young's moduli, in HSE06+D3", "method": {"name": "small strains in HSE06, starting from the crystal as relaxed in HSE06+D3", "program": "dft", "run_in": "HSE06+D3", "as_run": ["The DFT code strained the relaxed crystal in HSE06+D3. Its stresses are corrected for a coarse k-mesh by runs of r²SCAN+rVV10. r²SCAN has next to no gap there, so that correction is rough."], "in_general": "The crystal is relaxed in HSE06, with D3 dispersion if its ground state is in HSE06+D3 or has layers, chains or molecules, and strained slightly along each independent direction, in its magnetic order. Each cell's atoms are relaxed on a coarse k-mesh, and r²SCAN's change of stress on a fine one corrects for that, except in magnetic, correlated or nearly gapless insulators. The moduli are Hill's means at 0 K. The DFT code relaxes the crystal and each strained cell's atoms, and gives the stresses. Our own scripts combine them and fit the constants.", "caveats": ["Those differ slightly, which adds to the error of any difference between the runs, and can by itself fail a check."]}, "caution": "Some of these results are doubtful; see the notes after them.", "structure": {"cell": {"a": 6.136, "c": 4.979}, "sites": [["Mg", "6h", 0.8323, 0.6646, 0.25], ["Cd", "2c", "1/3", "2/3", 0.25]], "relaxed_in": "HSE06+D3", "starting_structure": "a calculated one from the Materials Project"}, "values": {"bulk_modulus_in_HSE06+D3_in_GPa": 49, "shear_modulus_in_HSE06+D3_in_GPa": 32, "Young's_modulus_in_HSE06+D3_in_GPa": 78}, "notes_on_the_results": {"notes": ["The DFT code strained the relaxed crystal in HSE06+D3. Its stresses are corrected for a coarse k-mesh by runs of r²SCAN+rVV10. r²SCAN has next to no gap there, so that correction is rough.", "Elastic constants in GPa (atoms relaxed under strains of about 2%, x along a and y in the plane of a and b): C₁₁ = 90.4, C₁₂ = 33.1, C₁₃ = 25.8, C₃₃ = 89.0, C₄₄ = 34.1.", "A polycrystal, by Hill's mean: bulk modulus 48.7 GPa, shear modulus 31.6 GPa, Young's modulus 77.9 GPa, Poisson's ratio 0.23.", "With 150 k-points on the coarse mesh in place of 80, the bulk and shear moduli are 48.6 and 28.8 GPa, and single strains' stiffnesses move by up to 10%.", "Held at the hybrid's lattice and not its own, and with its atoms relaxed, r²SCAN+rVV10 gives a bulk modulus of 55.5 GPa and a shear modulus of 30.3 GPa."], "on_the_method": {"caveats": ["With 150 k-points on the coarse mesh in place of 80, the bulk and shear moduli are 48.6 and 28.8 GPa, and single strains' stiffnesses move by up to 10%."]}}, "run_times": {"this_calculation": ["r²SCAN+rVV10 relaxation in a fixed cell for the elastic constants, 5 runs (8 atoms, 1,694 k-points): from 24 s to 67 s (both of those: 3 steps) on 16 vCPUs, summing to 3.4 min.", "HSE06+D3 relaxation in a fixed cell for the elastic constants, 4 runs (8 atoms, 80 k-points): from 24 s (1 step) to 2.5 min (4 steps) on 16 vCPUs, summing to 5.5 min.", "r²SCAN+rVV10 single point for the elastic constants, 8 runs (8 atoms): from 5 s (80 k-points) to 7 s (150 k-points) on 4 vCPUs (AMD EPYC), summing to 47 s.", "r²SCAN+rVV10 single point for the elastic constants, 4 runs (8 atoms, 1,694 k-points): 8 to 33 s each on 16 vCPUs (Intel Xeon), summing to 70 s.", "HSE06+D3 single point for the elastic constants, 4 runs (8 atoms, 150 k-points): 31 s to 1.9 min each on 16 vCPUs, summing to 3.9 min.", "Together these used 3.8 vCPU-hours."]}}